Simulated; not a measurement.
{"formula": "CrP2S6", "space_group": "R3", "property": "magnetic ground state among collinear orders", "method": {"name": "r²SCAN+rVV10", "program": "dft", "known_error": "On metals of V to Ni other than oxides and halides in our tests, it told rightly whether a magnet has a net moment or is an antiferromagnet in 82 of 96, made strong magnets' net moments 14% too large on average, and gave moments to 13 of 22 that have no magnetic order. Its competing phases and elements may have used any of our builds. Put on one zero, their energies agreed within 0.13 meV per atom in nine of ten, but about one magnetic run in fifty ended in another state."}, "notes": ["The moments are spins alone, and a site's is that within a sphere whose radius is about 0.4 of its atom's shortest bond.", "A label such as S1 counts that element's sites, in the structure's order.", "The polarisation is averaged over about 0.1 eV.", "Without a U, r²SCAN+rVV10 can turn an insulating sulfide or selenide with moments into a metal, as r²SCAN did GaV₄S₈ in our tests, though most such metals had no gap in HSE06 either.", "r²SCAN+rVV10 can give a metal moments that are too large, or that the real one lacks, and can choose the wrong order."], "caution": "Some of these results are doubtful; see the notes after them.", "values": {"magnetic_order": "ferromagnetic", "kind_of_order_is_decided_in_this_method": true, "net_moment_μB_per_formula_unit": 2.0, "magnetisation_T": 0.12, "site_moments_μB": {"Cr": 2.59, "S1": -0.08, "S2": -0.09}, "spin_polarisation_at_fermi_level_percent": 100, "whole_band_gap_of_the_insulating_spin_eV": 2.19, "list_of_orders": [{"order": "parallel spins", "energy_meV_per_magnetic_atom": 0}, {"order": "spins opposed in none of the Cr–Cr pairs at 5.85 Å and half at 7.15 Å", "energy_meV_per_magnetic_atom": 17.8}, {"order": "spins opposed in none of the Cr–Cr pairs at 5.85 Å and all at 7.15 Å", "energy_meV_per_magnetic_atom": 39}, {"order": "spins opposed in 2/3 of the Cr–Cr pairs at 5.85 Å and 1/3 at 7.15 Å", "energy_meV_per_magnetic_atom": 79}]}, "structure": {"cell": {"a": 5.848, "c": 18.893}, "sites": [["Cr", "3a", 0, 0, 0], ["P", "3a", 0, 0, 0.2754], ["P", "3a", 0, 0, 0.3909], ["S", "9b", 0.0146, 0.3576, 0.7499], ["S", "9b", 0.0154, 0.6569, 0.5834]], "relaxed_in": "r²SCAN+rVV10", "starting_structure": "a calculated one from the Alexandria database"}, "ground_state": {"method": "r²SCAN+rVV10", "program": "dft", "energy_above_hull_meV_per_atom": 79}, "notes_on_the_results": {"notes": ["By their coarse meshes of k-points, the list's energies can be several meV off.", "This is the lowest state found from 12 collinear starts. The list's distances and energies, per Cr, are from rougher runs with fewer k-points, on the structure relaxed from parallel spins. With the two compared states relaxed and with the full k-points, the best other state of short period (spins opposed in none of the pairs at 5.85 Å and all at 7.15 Å) lies 32 meV per Cr higher. An order that turns over less often, as with two layers up and two down, or unevenly, as with one spin in four, lies closer to parallel spins, at +15.4 meV per Cr with the full k-points, but isn't counted as the best other state. The list leaves out further states, from +88 up.", "It is a half-metal, with its gap in the minority spin."]}}